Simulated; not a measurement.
{"material": "amorphous Zn₆₂In₂₀Ga₁₃Sn₅ oxide", "nominal_atomic_percent": {"Ga": 5.87, "In": 9.03, "O": 54.85, "Sn": 2.26, "Zn": 27.99}, "how_its_cells_were_made": "The learned potential PET-MAD-S 1.6 cooled 6 melts of about 101 atoms (starting temperature 2700 to 3400 K) at 60 to 75 K/ps, with its pressure corrected to DFT's, to 45% of their starting temperature, and then to 300 K in a few ps. VASP, in r²SCAN+rVV10 without spin, then relaxed each glass's atoms and volume at 0 K. Springs kept the hot anions from pairing. So fast a quench leaves more disorder than a real glass has, and the composition may really crystallise or unmix.", "cell": "Number 2 of 6. One cell's values scatter about the glass's.", "atoms_in_the_cell": {"Ga": 6, "In": 8, "O": 55, "Sn": 3, "Zn": 28}, "structure": {"method": "A learned potential's quench, last relaxed in r²SCAN+rVV10 by our DFT code.", "cubic_cell_side_angstrom": 10.743, "positions_angstrom": {"Ga": [[6.53, 4.36, 0.27], [10.21, 2.5, 4.9], [10.22, 1.4, 7.68], [7.66, 6.72, 6.18], [3.37, 10.53, 1.77], [6.95, 1.22, 9.2]], "In": [[5.23, 9.64, 4.09], [0.96, 5.02, 10.46], [4.61, 0.99, 7.19], [8.4, 9.17, 3.99], [7.34, 1.19, 5.36], [4.32, 2.51, 3.8], [0.5, 10.4, 2.31], [5.46, 6.42, 8.65]], "O": [[10.5, 4.3, 8.94], [6.0, 2.61, 10.12], [6.55, 2.01, 7.46], [3.67, 2.42, 5.84], [4.98, 4.52, 7.84], [7.99, 8.33, 2.05], [9.46, 7.17, 6.1], [1.34, 6.4, 4.08], [8.7, 2.47, 3.77], [2.0, 6.7, 9.86], [1.16, 8.24, 7.4], [3.67, 8.35, 4.68], [7.38, 4.92, 6.16], [2.23, 9.08, 1.95], [5.26, 7.88, 10.17], [0.47, 0.82, 9.28], [3.35, 1.97, 8.66], [6.18, 2.87, 4.72], [8.82, 1.7, 9.08], [0.82, 2.4, 6.8], [10.36, 8.89, 3.41], [10.52, 4.29, 5.19], [4.38, 5.27, 4.74], [2.68, 9.84, 9.84], [9.04, 9.53, 8.66], [4.82, 5.18, 10.48], [4.9, 10.62, 0.77], [10.66, 9.25, 0.41], [9.93, 0.91, 1.29], [5.82, 10.53, 8.63], [2.91, 10.57, 6.72], [2.6, 3.68, 3.3], [0.22, 10.64, 6.76], [7.4, 4.89, 9.38], [8.19, 3.59, 0.88], [6.73, 7.59, 4.74], [7.56, 0.19, 0.08], [5.25, 8.41, 2.28], [0.69, 1.32, 4.02], [9.08, 1.93, 6.27], [5.8, 10.51, 5.91], [8.41, 9.75, 5.99], [0.32, 3.86, 1.62], [10.57, 6.26, 1.14], [8.66, 5.6, 3.5], [3.93, 0.45, 3.42], [6.41, 5.76, 1.59], [6.88, 7.53, 7.6], [2.52, 3.58, 10.62], [3.12, 6.19, 1.88], [4.01, 7.33, 7.3], [2.01, 5.0, 6.91], [2.04, 1.02, 1.34], [5.08, 3.15, 1.93], [7.04, 10.67, 3.43]], "Sn": [[10.01, 8.92, 7.02], [4.81, 6.86, 1.06], [9.55, 10.72, 10.25]], "Zn": [[6.69, 9.65, 1.34], [2.04, 1.64, 10.18], [7.14, 6.78, 2.98], [4.22, 3.56, 9.43], [1.65, 8.41, 10.65], [9.34, 4.84, 1.85], [2.85, 8.69, 6.39], [2.46, 4.99, 4.95], [5.41, 1.64, 0.91], [6.88, 9.44, 7.35], [2.56, 3.19, 7.33], [8.57, 2.0, 1.94], [2.25, 6.61, 7.97], [3.49, 4.2, 1.49], [1.74, 0.92, 5.64], [2.56, 7.68, 3.25], [0.12, 4.38, 7.08], [7.74, 4.09, 4.4], [6.96, 3.87, 7.8], [8.92, 3.64, 9.74], [4.56, 9.63, 9.76], [1.69, 10.24, 8.26], [1.2, 5.4, 2.47], [5.16, 4.06, 5.98], [1.31, 2.46, 2.47], [9.79, 7.92, 1.55], [4.79, 6.93, 5.5], [10.24, 6.14, 4.62]]}}, "density": {"method": "The volume that VASP's r²SCAN+rVV10 gave after the learned potential's quench.", "known_error": "It was 4% from the measured density (root mean square) in 45 oxide glasses and dense films.", "g_per_cm3": 5.9}, "thermal_conductivity": {"method": "Calculated by the harmonic theory of Allen and Feldman, in r²SCAN+rVV10 without spin, by our plane-wave PAW DFT code. That relaxed the cell's atoms again at its volume, to 0.003 eV/Å, and found its force constants by perturbation theory, at 500 eV and Γ. They were interpolated to 4×4×4 wavevectors, with the long-ranged forces of the Born charges. A mode's diffusivity sums its couplings to the others by the heat flux, and we gave that sum's delta function a Gaussian's standard deviation of 0.94 meV, which is four spacings of the lower half of the modes. The modes have Bose–Einstein statistics, and the structure is frozen at every temperature. Anharmonicity, the long free paths of sound waves, any electrons' heat and a film's interfaces are left out.", "known_error": "It usually reads low, and it failed its check on films. For about 55 bulk oxide glasses at room temperature, it gave a median 0.8 of the measured value, and 0.65 to 1.1 for eight in ten. About a quarter of those were measured as diffusivities, which we multiplied by our own heat capacities. For 19 oxide and nitride films the median was 0.8 too, but that range was 0.5 to 1.6, and it predicted the changes between one laboratory's films no better than assuming none. In–Zn and In–Ga–Zn oxides read 0.45 to 0.75, and no oxide of Hf or Zr could be checked. Other temperatures are nearly unchecked, and the cold values can be much lower still, as Si₃N₄'s was at 100 K.", "at_300_k_w_per_m_k": 0.785, "along_x_y_and_z_at_300_k_w_per_m_k": [0.814, 0.763, 0.778], "by_temperature_w_per_m_k": {"100 K": 0.46, "150 K": 0.593, "200 K": 0.683, "250 K": 0.744, "300 K": 0.785, "400 K": 0.836, "500 K": 0.863, "600 K": 0.879}}, "dielectric_response": {"method": "Perturbation theory in r²SCAN+rVV10 by our DFT code, on a shifted 2×2×2 mesh, with the ions' part from the harmonic modes at Γ. One soft mode can dominate that part in a cell.", "known_error": "These weren't themselves checked against measurements. In 356 oxide cells both constants were a median 2% above those of a method in VASP, whose static constant erred by about 25% against measured oxides. That one was 1.6 to 1.8 times too high for five of nine films with much La or Zr, and only 0.4 to 0.6 of the four highest measured constants, those of Nb₂O₅, SrTa₂O₆, LaLuO₃ and a bismuth borate.", "electronic_dielectric_constant": 4.24, "static_dielectric_constant": 18.8, "mean_born_charges_e": {"Ga": 2.95, "In": 3.21, "O": -2.08, "Sn": 3.86, "Zn": 2.12}}, "run_times": ["r²SCAN+rVV10 relaxation, perturbation theory with a field and Allen–Feldman sums in our DFT code (100 atoms): 634 s on 16 vCPUs (AMD EPYC)."]}